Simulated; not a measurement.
{"formula": "SrGa2SnO6", "space_group": "R-3", "property": "effective masses", "method": {"name": "r²SCAN without spin–orbit coupling or phonons, as the bare bands' conductivity masses, averaged over each edge's carriers at 300 K", "program": "The DFT code and BoltzTraP2 26.3.1", "known_error": "We have no test on bands as narrow as its holes', whose masses depend strongly on the functional, and whose real carriers often hop as small polarons, while in our tests the electrons' masses of 12 semiconductors were 8% off HSE06's."}, "notes": ["A carrier's mass is the harmonic mean over directions.", "The distance to the next band is the least at one k-point, among the states within 0.1 eV of the edge.", "Coordinates of k are in the reciprocal axes of the conventional cell.", "The remaining notes are on the crystal's structure and ground state.", "The gap in r²SCAN is typically 20 to 30% too narrow, by our tests."], "values": {"electron_mass_mₑ": 0.37, "electron_masses_by_direction_mₑ": {"in the ab plane": 0.33, "along c": 0.46}, "electron_density_of_states_mass_mₑ": 0.36, "effective_density_of_conduction_states_at_300_K_per_cm3": 5.5e+18, "conduction_bottom_at": "Γ", "distance_to_the_next_conduction_band_eV": 3.32, "hole_mass_mₑ": 4.0, "hole_masses_by_direction_mₑ": {"in the ab plane": 2.8, "along c": 26}, "hole_density_of_states_mass_mₑ": 20, "effective_density_of_valence_states_at_300_K_per_cm3": 2.3e+21, "valence_top_at": "near k = (0.22, 0.22, 0)", "distance_to_the_next_valence_band_eV": 0.0}, "structure": {"cell": {"a": 5.214, "c": 17.738}, "sites": [["Sr", "3a", 0, 0, 0], ["Ga", "6c", 0, 0, 0.1785], ["Sn", "3b", 0, 0, 0.5], ["O", "18f", 0.0044, 0.3236, 0.8925]], "relaxed_in": "r²SCAN", "starting_structure": "a calculated one from the Open Quantum Materials Database"}, "ground_state": {"method": "r²SCAN", "program": "dft", "energy_above_hull_meV_per_atom": 40, "magnetic_order": "none"}, "run_times": {"this_property": ["r²SCAN single point with band energies, 2 runs (10 atoms, 81 k-points): 6 s (bands at 1 k-point) and 13 s (bands at 74 k-points) on 4 vCPUs (AMD EPYC).", "r²SCAN single point with band energies, 4 runs (10 atoms, 81 k-points): from 10 s (bands at 300 k-points) to 15 s (bands at 270 k-points) on 16 vCPUs (AMD EPYC), summing to 46 s.", "BoltzTraP2, band interpolation and Boltzmann transport (10 atoms, 7 bands, 604 irreducible k-points): 10 s on 4 vCPUs (AMD EPYC).", "Together these used 14 vCPU-minutes."]}}